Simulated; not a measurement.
{"formula": "KTaO3", "space_group": "Pm-3m", "property": "the optical frequencies, with the atoms that move in each", "method": {"name": "lattice dynamics at Γ, starting from the crystal as relaxed in r²SCAN0", "program": "our DFT code", "run_in": "r²SCAN0", "as_run": ["Our DFT code calculated the vibrations at Γ by perturbation theory in r²SCAN0, for the relaxed crystal."], "in_general": "The harmonic frequencies at the zone centre of the primitive cell are calculated in the ground state's own method and magnetic order, for a metal or an insulator. They leave out the longitudinal shift, anharmonicity and the rest of the zone, so they can't show that a crystal is stable. Against 15 or more crystals' measurements, r²SCAN's and HSE06's highest frequency was typically 2 or 3% off, more if soft. Our DFT code gives the force constants, or VASP the forces on displaced atoms, from which our own scripts take them. The scripts impose the crystal's symmetry and the acoustic sum rule, and find the modes."}, "notes": ["Our DFT code calculated the vibrations at Γ by perturbation theory in r²SCAN0, for the relaxed crystal."], "caution": "Some of these results are doubtful; see the notes after them.", "structure": {"cell": {"a": 3.968}, "sites": [["K", "1a", 0, 0, 0], ["Ta", "1b", 0.5, 0.5, 0.5], ["O", "3c", 0, 0.5, 0.5]], "relaxed_in": "r²SCAN0", "starting_structure": "a measured one from the Crystallography Open Database"}, "values": {"lowest_optical_vibration_at_Γ_in_cm⁻¹": -8, "highest_vibration_at_Γ_without_the_longitudinal_shift_in_cm⁻¹": 545}, "notes_on_the_results": {"notes": ["Optical vibrations at Γ in cm⁻¹, each with the element that has the largest share of its kinetic energy: 8i (×3, 70% O), 198 (×3, 82% K), 281 (×3, 100% O), 545 (×3, 100% O). In a polar crystal these are the transverse frequencies.", "The lowest frequency is too near zero to tell whether the crystal would distort, since for such a vibration a real one under 46 cm⁻¹ can't be told from an imaginary one.", "With an imaginary vibration, no element's frequency in step with its copies is given, nor the root mean square of all."], "on_the_method": {"caveats": ["The lowest frequency is too near zero to tell whether the crystal would distort, since for such a vibration a real one under 46 cm⁻¹ can't be told from an imaginary one."]}}, "run_times": {"this_calculation": ["Our DFT code, r²SCAN0 DFPT Γ-point phonons with their ground state (5 atoms, 128 k-points): 75 s on 16 vCPUs (Intel Xeon)."]}}